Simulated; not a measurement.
{"formula": "C2H10F10N2Np2", "space_group": "C2/c", "property": "dielectric response", "method": {"name": "r²SCAN+rVV10 finite displacements for the vibrations and the Born charges, by forces and Berry phases, and HSE06 perturbation theory for the electronic permittivity, at 0 K, in its magnetic order", "program": "dft", "known_error": "In our tests of this method on magnetic insulators in which HSE06 gave a value, most of them with a U, the electronic permittivity was typically 5% from the measured one (12 crystals, whose mean errors reached 10%), and the static one typically 7% (15, many measured at room temperature, whose mean errors reached 21%), but no tested crystal was molecular or hydrogen-bonded or was made of layers or chains."}, "notes": ["Perturbation theory here doesn't take r²SCAN with spin, so the electronic permittivity is HSE06's, on the same structure.", "Harmonic stretches of bonds to H lie several per cent above the real ones.", "Any group that turns in the real crystal, and would add to the static permittivity, is held here in one orientation.", "The indices and the reflectance, at normal incidence, hold well below the gap and above the vibrations, and the polarisability is by Clausius and Mossotti's relation. A single permittivity is a mean over directions, and the single index and the reflectance follow from the mean electronic permittivity. The principal indices are listed lowest first, and the birefringence is their spread.", "Tensors have x along a and y in the plane of a and b, and a Born tensor is that of the atom at its site's listed position, with a row for each direction of the field. An element's sites are numbered in the structure's order.", "The listed frequencies are harmonic, at Γ and transverse, with each degenerate set given once. Stability away from Γ wasn't calculated.", "The values leave out spin–orbit coupling.", "The remaining notes are on the crystal's structure and ground state.", "A partly filled 5f shell has several states in r²SCAN, and a calculation can end in one that is up to 0.1 eV per atom above the lowest, with another gap and another ranking of the magnetic orders.", "The ground state's moments on neptunium are the spins alone, without the orbital moments that spin–orbit coupling brings. The real moments on neptunium, and their order, may be quite different, or they may vanish.", "r²SCAN puts the filled 5f levels of neptunium too high and the empty ones too low, so the real gap may be much wider than r²SCAN's, as it was by 1.5 to 2 eV in our tests of three dioxides.", "With spin–orbit coupling a gap in r²SCAN+rVV10 is usually too narrow, so it needn't be nearer the real one than the gap without.", "r²SCAN+rVV10 can choose the wrong magnetic order, or give one to a crystal that really has none."], "caution": "Some of these results are doubtful; see the notes after them.", "values": {"static_permittivity": 10.3, "electronic_permittivity": 2.56, "ionic_permittivity": 7.74, "refractive_index": 1.6, "principal_refractive_indices": [1.576, 1.608, 1.615], "birefringence": 0.039, "reflectance_below_the_gap": 0.053, "electronic_polarisability_Å3_per_formula_unit": 19.7, "static_permittivity_tensor": [[6.78, 0, -0.37], [0, 12.7, 0], [-0.37, 0, 11.4]], "electronic_permittivity_tensor": [[2.48, 0, 0.01], [0, 2.59, 0], [0.01, 0, 2.61]], "born_charges_e": [{"site": "N", "mean": -0.64, "tensor": [[-0.73, 0, -0.1], [0.02, -0.69, -0.05], [0, -0.03, -0.52]]}, {"site": "H1", "mean": 0.6, "tensor": [[0.9, -0.39, 0.37], [-0.34, 0.45, -0.2], [0.26, -0.17, 0.44]]}, {"site": "H2", "mean": 0.07, "tensor": [[0.11, 0, 0.07], [0.03, 0.01, 0.02], [0.09, 0.05, 0.07]]}, {"site": "H3", "mean": 0.09, "tensor": [[0.14, -0.06, 0], [-0.02, 0.04, 0.03], [-0.04, 0.04, 0.08]]}, {"site": "H4", "mean": 0.5, "tensor": [[0.41, 0.21, 0.23], [0.12, 0.67, 0.34], [0.11, 0.23, 0.43]]}, {"site": "H5", "mean": 0.53, "tensor": [[0.73, -0.12, -0.37], [-0.06, 0.33, 0.13], [-0.28, 0.13, 0.52]]}, {"site": "Np", "mean": 5.39, "tensor": [[4.54, -0.15, -0.09], [-0.39, 5.66, 0.26], [0, 0.41, 5.99]]}, {"site": "C", "mean": 0.31, "tensor": [[0.24, 0.16, -0.09], [0.13, 0.5, -0.14], [-0.06, -0.09, 0.17]]}, {"site": "F1", "mean": -1.38, "tensor": [[-2.24, -0.02, -0.23], [-0.1, -1.04, 0.08], [-0.22, 0.02, -0.86]]}, {"site": "F2", "mean": -1.38, "tensor": [[-1.38, 0.34, 0.18], [0.41, -1.71, 0.36], [0.05, 0.4, -1.05]]}, {"site": "F3", "mean": -1.32, "tensor": [[-1.08, 0.06, 0.29], [0.11, -1.26, -0.71], [0.33, -0.71, -1.62]]}, {"site": "F4", "mean": -1.34, "tensor": [[-1.01, 0.12, -0.28], [0.17, -2.04, 0.47], [-0.29, 0.59, -0.98]]}, {"site": "F5", "mean": -1.42, "tensor": [[-0.64, -0.1, 0.01], [-0.13, -0.93, -0.68], [0.06, -0.52, -2.7]]}], "infrared_active_frequencies_cm-1": [73, 84, 97, 103, 116, 129, 137, 149, 158, 159, 165, 169, 175, 180, 186, 187, 191, 195, 212, 217, 222, 232, 241, 259, 262, 287, 291, 296, 301, 312, 315, 318, 319, 323, 334, 340, 341, 351, 370, 372, 379, 471, 479, 498, 509, 832, 869, 1042, 1046, 1068, 1069, 1103, 1112, 1380, 1380, 1394, 1395, 1494, 1522, 1565, 1565, 1649, 1650, 1657, 1666, 3068, 3078, 3114, 3114, 3145, 3150, 3261, 3263, 3291, 3302], "permittivity_that_each_adds": [0.17, 0.01, 0.0, 0.13, 0.32, 0.05, 0.08, 0.02, 1.05, 1.43, 0.02, 0.07, 0.33, 0.22, 0.77, 0.21, 0.04, 0.25, 0.14, 0.37, 0.04, 0.27, 0.04, 0.08, 0.07, 0.02, 0.02, 0.02, 0.23, 0.11, 0.06, 0.0, 0.01, 0.14, 0.07, 0.28, 0.01, 0.31, 0.03, 0.11, 0.03, 0.01, 0.0, 0.0, 0.0, 0.0, 0.01, 0.0, 0.0, 0.0, 0.0, 0.0, 0.0, 0.0, 0.0, 0.0, 0.0, 0.0, 0.0, 0.0, 0.01, 0.0, 0.0, 0.0, 0.0, 0.0, 0.0, 0.01, 0.01, 0.0, 0.0, 0.01, 0.0, 0.01, 0.01], "other_optical_frequencies_cm-1": [65, 66, 93, 105, 111, 121, 123, 132, 134, 149, 153, 163, 165, 185, 191, 192, 200, 215, 221, 228, 236, 240, 255, 263, 271, 272, 282, 283, 299, 301, 312, 322, 331, 332, 343, 353, 369, 372, 378, 385, 438, 439, 458, 494, 502, 508, 935, 945, 967, 983, 1077, 1079, 1240, 1247, 1286, 1303, 1375, 1377, 1448, 1456, 1484, 1515, 1556, 1557, 1655, 1661, 1695, 1700, 3054, 3064, 3110, 3110, 3125, 3131, 3267, 3271, 3289, 3291], "highest_polar_longitudinal_frequency_cm-1": 3312}, "structure": {"cell": {"a": 15.838, "b": 6.964, "c": 8.74, "beta": 89.89}, "sites": [["N", "8f", 0.0444, 0.2482, 0.4868], ["H", "8f", -0.0011, 0.31, 0.4167], ["H", "8f", 0.0438, 0.1119, 0.8725], ["H", "8f", 0.0617, 0.0158, 0.634], ["H", "8f", 0.0614, 0.3489, 0.5672], ["H", "8f", 0.0972, 0.2177, 0.4223], ["Np", "8f", 0.2197, 0.4157, 0.1674], ["C", "8f", 0.0118, 0.0721, 0.561], ["F", "8f", 0.08, 0.4259, 0.1691], ["F", "8f", 0.1689, 0.1168, 0.2893], ["F", "8f", 0.1757, 0.1787, 0.9977], ["F", "8f", 0.18, 0.2717, 0.7047], ["F", "8f", 0.1976, 0.4515, 0.4279]], "relaxed_in": "r²SCAN+rVV10", "starting_structure": "a measured one from the Crystallography Open Database"}, "ground_state": {"method": "r²SCAN+rVV10", "program": "dft", "energy_above_hull_meV_per_atom": 31, "magnetic_order": "ferromagnetic", "kind_of_order_is_decided_in_this_method": false}, "notes_on_the_results": {"notes": ["Light that passes straight through the layers has indices of 1.608 and 1.615, which differ by 0.006.", "For a field straight across the layers the static permittivity is 6.78. Of the 7.74 that the ions add to the mean permittivity, 1.43 comes from the vibration at 159 cm⁻¹ (kinetic energy 76% F), 1.05 from that at 158 cm⁻¹ (55% F and 26% C) and 0.77 from that at 186 cm⁻¹ (82% F). The lowest vibration that adds 0.1 or more is at 73 cm⁻¹ (75% Np and 13% F), and adds 0.17. The polar vibrations' mean frequency, weighted by what each adds and taken over inverse squares, is 170 cm⁻¹.", "The lowest optical vibration's kinetic energy is 73% Np and 20% F, and the highest one's 92% H.", "Where the gap without exact exchange is narrow or closed, as it is here, HSE06's electronic permittivity can be far off.", "The structure's symmetry forbids piezoelectricity.", "For comparison, the crystal was relaxed again and calculated wholly in PBEsol, with a U of 4 eV on Np, without dispersion forces. Its volume there is 1.9% larger. Its gap on the k-mesh is then 3.31 eV. That gives a mean electronic permittivity of 2.74 and a static one of 10.6, with the lowest vibration at 65 cm⁻¹. That relaxation, and any run in PBEsol with phonons or Berry phases, count in this record's times, but not in its values.", "The remaining notes are on the crystal's structure and ground state.", "The magnetic order is undecided, since the lowest states are too close to rank with confidence."]}, "run_times": {"this_property": ["r²SCAN+rVV10 finite-difference Γ-point phonons with their ground state, 2 runs (52 atoms, spin-polarised): 3.1 h (50 k-points) and 4.3 h (240 k-points) on 16 vCPUs.", "r²SCAN+rVV10 single point with Berry-phase polarisation, 79 runs (52 atoms, 180 k-points, spin-polarised): 9.4 to 42 min each on 16 vCPUs, summing to 33 h.", "HSE06 single point (52 atoms, 24 k-points, spin-polarised): 26 min on 16 vCPUs (AMD EPYC).", "HSE06 DFPT permittivity and Born charges with their ground state (52 atoms, 24 k-points, spin-polarised): 3.0 h on 32 vCPUs (Intel Xeon).", "PBEsol+U single point, 2 runs (52 atoms, 24 k-points, spin-polarised): 34 to 66 s each on 16 vCPUs (Intel Xeon).", "PBEsol+U search for the lowest filling of the orbitals (52 atoms, 9 k-points, spin-polarised, light settings): 5.8 min on 4 vCPUs (Intel Xeon).", "PBEsol+U relaxation, 2 runs (52 atoms, spin-polarised): 4.7 min (100 k-points, 2 steps) and 8.1 min (24 k-points, 13 steps) on 16 vCPUs (Intel Xeon).", "PBEsol+U single point with band energies, 3 runs (52 atoms, 100 k-points, spin-polarised): from 1.8 min (bands at 15 k-points) to 1.9 min (bands at 65 k-points) on 16 vCPUs (Intel Xeon), summing to 5.6 min.", "PBEsol+U DFPT Γ-point phonons, permittivity and Born charges with their ground state (52 atoms, 24 k-points, spin-polarised): 2.5 h on 16 vCPUs (Intel Xeon).", "Together these used 804 vCPU-hours."]}}